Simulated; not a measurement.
{"formula": "K2Zn(NH2)4", "space_group": "P-1", "property": "dielectric response", "method": {"name": "r²SCAN perturbation theory, at 0 K", "program": "dft"}, "notes": ["Harmonic stretches of bonds to H lie several per cent above the real ones.", "Any group that turns in the real crystal, and would add to the static permittivity, is held here in one orientation.", "The indices and the reflectance, at normal incidence, hold well below the gap and above the vibrations, and the polarisability is by Clausius and Mossotti's relation. A single permittivity is a mean over directions, and the single index and the reflectance follow from the mean electronic permittivity. The principal indices are listed lowest first, and the birefringence is their spread.", "Tensors have x along a and y in the plane of a and b, and a Born tensor is that of the atom at its site's listed position, with a row for each direction of the field. An element's sites are numbered in the structure's order.", "The listed frequencies are harmonic, at Γ and transverse, with each degenerate set given once. Stability away from Γ wasn't calculated.", "The remaining notes are on the crystal's structure and ground state.", "The gap in r²SCAN is typically 20 to 30% too narrow, by our tests."], "structure": {"cell": {"a": 6.688, "b": 7.427, "c": 7.888, "alpha": 72.67, "beta": 84.77, "gamma": 63.98}, "sites": [["K", "2i", 0.2036, 0.0639, 0.3203], ["K", "2i", 0.2499, 0.0026, 0.8654], ["Zn", "2i", 0.2845, 0.6003, 0.2306], ["N", "2i", 0.0744, 0.7262, 0.415], ["N", "2i", 0.0986, 0.694, 0.0024], ["N", "2i", 0.4601, 0.2812, 0.3323], ["N", "2i", 0.5039, 0.7343, 0.1812], ["H", "2i", 0.0311, 0.344, 0.5549], ["H", "2i", -0.0027, 0.6196, 0.0349], ["H", "2i", 0.1784, 0.6537, 0.5262], ["H", "2i", 0.2086, 0.6141, 0.9226], ["H", "2i", 0.3886, 0.3484, 0.7098], ["H", "2i", 0.3843, 0.7308, 0.6517], ["H", "2i", 0.4115, 0.2531, 0.4604], ["H", "2i", 0.3995, 0.317, 0.9179]], "relaxed_in": "r²SCAN", "starting_structure": "a calculated one from the Materials Project"}, "values": {"static_permittivity": 5.6, "electronic_permittivity": 2.65, "ionic_permittivity": 2.95, "refractive_index": 1.63, "principal_refractive_indices": [1.59, 1.617, 1.676], "birefringence": 0.086, "reflectance_below_the_gap": 0.057, "electronic_polarisability_Å3_per_formula_unit": 14.2, "static_permittivity_tensor": [[5.41, -0.06, -0.14], [-0.06, 5.99, -0.37], [-0.14, -0.37, 5.41]], "electronic_permittivity_tensor": [[2.56, 0.01, 0.04], [0.01, 2.8, -0.03], [0.04, -0.03, 2.59]], "born_charges_e": [{"site": "K1", "mean": 1.13, "tensor": [[1.1, 0.07, 0.01], [0.07, 1.22, 0], [0.01, 0.01, 1.07]]}, {"site": "K2", "mean": 1.13, "tensor": [[1.09, -0.08, -0.01], [-0.06, 1.17, -0.08], [0, -0.11, 1.13]]}, {"site": "Zn", "mean": 1.65, "tensor": [[1.65, -0.06, 0.03], [-0.06, 1.56, -0.02], [0.04, -0.02, 1.73]]}, {"site": "N1", "mean": -1.16, "tensor": [[-0.99, 0.21, 0.11], [0.21, -1.43, -0.29], [0.11, -0.3, -1.05]]}, {"site": "N2", "mean": -1.16, "tensor": [[-1.09, 0.13, -0.29], [0.1, -1.0, 0.13], [-0.28, 0.15, -1.39]]}, {"site": "N3", "mean": -1.15, "tensor": [[-0.83, -0.02, 0.01], [-0.01, -1.78, 0.17], [0.03, 0.18, -0.83]]}, {"site": "N4", "mean": -1.17, "tensor": [[-1.31, -0.38, 0.12], [-0.39, -1.25, 0.09], [0.14, 0.07, -0.94]]}, {"site": "H1", "mean": 0.09, "tensor": [[-0.06, -0.13, 0.08], [-0.11, 0.2, 0.02], [0.06, 0.04, 0.12]]}, {"site": "H2", "mean": 0.1, "tensor": [[-0.02, -0.16, 0.06], [-0.13, 0.15, 0.02], [0.06, 0.03, 0.17]]}, {"site": "H3", "mean": 0.09, "tensor": [[0.15, 0.06, -0.12], [0.04, 0.22, 0.1], [-0.09, 0.12, -0.11]]}, {"site": "H4", "mean": 0.11, "tensor": [[0.17, 0.04, 0.04], [0.03, 0.06, -0.15], [0.02, -0.15, 0.09]]}, {"site": "H5", "mean": 0.1, "tensor": [[0.06, 0.13, -0.15], [0.12, 0.19, 0.09], [-0.17, 0.12, 0.05]]}, {"site": "H6", "mean": 0.07, "tensor": [[-0.22, 0.03, -0.09], [0.05, 0.26, 0.03], [-0.09, 0.01, 0.17]]}, {"site": "H7", "mean": 0.08, "tensor": [[0.18, 0.02, 0.11], [0.02, 0.28, 0], [0.06, -0.03, -0.23]]}, {"site": "H8", "mean": 0.1, "tensor": [[0.1, 0.13, 0.1], [0.12, 0.16, -0.12], [0.11, -0.13, 0.03]]}], "infrared_active_frequencies_cm-1": [86, 107, 110, 111, 116, 140, 150, 154, 181, 188, 199, 215, 232, 242, 288, 314, 359, 371, 382, 397, 406, 428, 596, 619, 662, 681, 687, 724, 730, 735, 1543, 1549, 1571, 1579, 3389, 3390, 3392, 3396, 3460, 3467, 3472, 3475], "permittivity_that_each_adds": [0.11, 0.14, 0.16, 0.11, 0.12, 0.15, 0.06, 0.03, 0.18, 0.18, 0.09, 0.21, 0.4, 0.13, 0.12, 0.14, 0.13, 0.12, 0.07, 0.12, 0.0, 0.01, 0.05, 0.05, 0.0, 0.01, 0.02, 0.01, 0.02, 0.01, 0.0, 0.0, 0.0, 0.0, 0.0, 0.0, 0.0, 0.0, 0.0, 0.0, 0.0, 0.0], "other_optical_frequencies_cm-1": [61, 63, 81, 91, 98, 105, 108, 124, 141, 151, 166, 176, 209, 211, 217, 243, 272, 298, 364, 368, 380, 400, 409, 426, 431, 603, 623, 631, 646, 690, 709, 750, 762, 1539, 1552, 1580, 1583, 3389, 3390, 3393, 3397, 3464, 3468, 3474, 3476], "highest_polar_longitudinal_frequency_cm-1": 3476}, "ground_state": {"method": "r²SCAN", "program": "dft", "energy_above_hull_meV_per_atom": 0, "magnetic_order": "none"}, "notes_on_the_results": {"notes": ["Of the 2.95 that the ions add to the mean permittivity, 0.40 comes from the vibration at 232 cm⁻¹ (kinetic energy 63% N, 15% H and 14% K). The lowest vibration that adds 0.1 or more is at 86 cm⁻¹ (73% K and 10% Zn), and adds 0.11. The polar vibrations' mean frequency, weighted by what each adds and taken over inverse squares, is 169 cm⁻¹.", "The lowest optical vibration's kinetic energy is 49% Zn, 26% K and 20% N, and the highest one's 92% H.", "The structure's symmetry forbids piezoelectricity."], "on_the_method": {"known_error": "In our tests against measurements, in r²SCAN, electronic permittivities of main-group and closed-shell compounds were typically 4% too high (65 crystals), and static ones under 20 were 4% off (85, mostly measured at room temperature), but no tested crystal was molecular or hydrogen-bonded."}}, "run_times": {"this_property": ["r²SCAN DFPT Γ-point phonons, permittivity and Born charges with their ground state (30 atoms, 48 k-points, further k-points of its own for the field's response): 1.9 min on 16 vCPUs (Intel Xeon)."]}}